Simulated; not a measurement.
{"formula": "CoIn2", "space_group": "Fddd", "property": "phonon spectrum", "method": {"name": "harmonic phonons by finite displacements in r²SCAN", "program": "The DFT code for the forces and phonopy 4.13 for the interpolation, with our own scripts for the force constants and sums"}, "notes": ["The force constants are from frozen waves at 5 distinct wavevectors, on a superlattice that is at least 10 Å across.", "The electrons are smeared by 0.15 eV, which weakens any anomaly that comes from the Fermi surface.", "The zone's boundary is listed only where a wave doubles the cell.", "The k-points can move a metal's low modes far: in our tests a denser mesh raised one by half in one metal, and made a large imaginary one real in another.", "The dispersion's lines are in the reciprocal axes of the conventional cell, and run from Γ up to the wave that doubles the primitive cell. A point with * is interpolated, which is least sure for the lowest branches, and can make a real mode imaginary.", "r²SCAN can invent an imaginary mode in a magnetic metal: in our test it gave a stable ferromagnet (hcp Co) a large one, in two programs.", "A negative frequency is an imaginary one.", "Wavevectors q are in the reciprocal axes of the conventional cell. After ≡ comes the shortest equivalent one.", "The remaining notes are on the crystal's structure and ground state.", "r²SCAN puts the magnetic metals Cr, Fe and Co too low in energy beside many of their compounds, so one that has been made can seem unstable, most of all where that element is among its competing phases.", "r²SCAN can give a metal moments that are too large, or that the real one lacks, and can choose the wrong order."], "caution": "Some of these results are doubtful; see the notes after them.", "values": {"has_imaginary_modes": null, "most_imaginary_frequency_cm-1": null, "most_imaginary_at": null, "highest_frequency_cm-1": null, "optical_frequencies_at_gamma_cm-1": null, "frequencies_at_zone_boundary_cm-1": null, "dispersion_cm-1": null, "density_of_states": null, "mean_frequency_cm-1": null, "zero_point_energy_meV_per_atom": null, "vibrational_entropy_J_per_K_mol_atoms": null, "isochoric_heat_capacity_J_per_K_mol_atoms": null}, "structure": {"origin_choice": 2, "cell": {"a": 5.416, "b": 9.146, "c": 17.91}, "sites": [["Co", "16g", 0.125, 0.125, 0.2519], ["In", "16f", 0.125, 0.2897, 0.125], ["In", "16g", 0.125, 0.125, 0.5402]], "relaxed_in": "r²SCAN", "starting_structure": "a measured one from the Crystallography Open Database"}, "ground_state": {"method": "r²SCAN", "program": "dft", "energy_above_hull_meV_per_atom": 55, "magnetic_order": "antiferromagnetic", "kind_of_order_is_decided_in_this_method": false}, "notes_on_the_results": {"notes": ["Harmonic force constants are symmetric, but those from this crystal's frozen waves depart from that by up to 0.77 eV/Å², where under 0.01 is usual. So the waves' forces are unsound, perhaps because the electrons didn't keep one state as the atoms moved, and they don't show whether the crystal would distort. None of the spectrum's numbers counts as a value.", "The imaginary modes weren't calculated again with more k-points, although too few can make one where the bands are steep.", "There are imaginary modes at 4 of the 5 wavevectors that were calculated. The lowest calculated mode is 211i cm⁻¹ at Γ. It has 88% of its kinetic energy on In and 12% on Co. In moves furthest.", "The sums over the modes don't count as values, since they need every mode to be real. With every imaginary mode, which is 7.5% of all, taken as a real one of the same size, the sums over the zone give a mean frequency of 120 cm⁻¹, a zero-point energy of 22.4 meV per atom, and at 298 K an entropy of 42.1 and a heat capacity of 24.1 J/(K·mol of atoms).", "The forces are those of its calculated antiferromagnetic order at 0 K.", "The remaining notes are on the crystal's structure and ground state.", "The magnetic order is undecided, since the lowest states are too close to rank with confidence."], "on_the_method": {"known_error": "This calculation's forces are unsound, so the errors that the method had in our tests don't apply to it."}}, "run_times": {"this_property": ["r²SCAN single point, 47 runs (spin-polarised): from 41 s (12 atoms, 384 k-points) to 29 min (24 atoms, 192 k-points) on 16 vCPUs (AMD EPYC), summing to 11 h.", "phonopy, phonon spectrum and thermal properties from given force constants (12 atoms): 2 s on 4 vCPUs (Intel Xeon).", "phonopy, phonon density of states from given force constants (12 atoms): 1 s on 4 vCPUs (Intel Xeon).", "phonopy, phonon dispersion from given force constants (12 atoms): 1 s on 4 vCPUs (Intel Xeon).", "Together these used 174 vCPU-hours."]}}